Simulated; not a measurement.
{"formula": "Sr3Rh2O7", "space_group": "I4/mmm", "property": "magnetic ordering temperature, exchange couplings and magnons", "method": {"name": "r²SCAN linear response, with a classical Monte Carlo", "program": "The DFT code and UppASD 6.0.2"}, "notes": ["These values belong to the calculated collinear order, which may well not be the real one, and another order would have others.", "The spins are turned slightly, with all the electrons free to relax, and the energy is mapped on E = −Σ J e·e over pairs of unit vectors, so a positive J favours parallel spins.", "The Curie–Weiss temperature is much rougher than an ordering temperature, and can have the wrong sign where couplings compete.", "A coupling's neighbours are the number of such pairs that an atom of its first site has, on average.", "An element's sites are numbered as they come in the structure.", "The remaining notes are on the crystal's structure and ground state.", "Without a U, r²SCAN can turn an insulating oxide or halide with moments into a metal.", "r²SCAN can give a metal moments that are too large, or that the real one lacks, and can choose the wrong order."], "caution": "Some of these results are doubtful; see the notes after them.", "structure": {"cell": {"a": 3.902, "c": 20.579}, "sites": [["Sr", "2a", 0, 0, 0], ["Sr", "4e", 0, 0, 0.1846], ["Rh", "4e", 0, 0, 0.4007], ["O", "2b", 0, 0, 0.5], ["O", "4e", 0, 0, 0.3032], ["O", "8g", 0, 0.5, 0.0974]], "relaxed_in": "r²SCAN", "starting_structure": "a calculated one from the Alexandria database"}, "values": {"curie_temperature_K": 281, "mean_field_temperature_K": 612, "curie_weiss_temperature_K": 612, "model_keeps_the_order": true, "magnon_bandwidth_meV": 672, "mean_spins_with_what_they_induce_μB": {"Rh": 1.09}, "chief_couplings": [{"pair": "Rh–Rh", "distance_Å": 3.9, "neighbours": 4, "J_meV": 46.1}, {"pair": "Rh–Rh", "distance_Å": 4.09, "neighbours": 1, "J_meV": 8.5}, {"pair": "Rh–Rh", "distance_Å": 5.52, "neighbours": 4, "J_meV": -10.6}, {"pair": "Rh–Rh", "distance_Å": 5.65, "neighbours": 4, "J_meV": -1.9}, {"pair": "Rh–Rh", "distance_Å": 6.79, "neighbours": 4, "J_meV": 0.13}, {"pair": "Rh–Rh", "distance_Å": 7.8, "neighbours": 4, "J_meV": 6.5}, {"pair": "Rh–Rh", "distance_Å": 8.72, "neighbours": 8, "J_meV": -1.3}]}, "ground_state": {"method": "r²SCAN", "program": "dft", "energy_above_hull_meV_per_atom": 36, "magnetic_order": "ferromagnetic", "kind_of_order_is_decided_in_this_method": false}, "notes_on_the_results": {"notes": ["An oxide or a halide without a gap is often a false metal, whose couplings can be far from the real crystal's.", "In this calculation it is a metal. The moment on O3 (0.17 μB) counts as induced, and not as a spin. Induced moments are by Hirshfeld's partitioning.", "All of one atom's couplings add up to: Rh +158 meV. The model fades them out between 12 and 24 Å, and each sum is of the faded ones, though the chief couplings are given whole.", "In the model this order is stable against every small turn, so no spiral, canting or other order lies lower. But the DFT code, with all the couplings that its k-mesh gives and none faded out, warned that the order is unstable. So it is doubtful that the order holds, though the model keeps it.", "In one direction its order has next to no stiffness, since its layers or chains are hardly coupled or since couplings cancel, and a lone layer or chain of such spins never quite orders. So the Monte Carlo's figure is only an estimate: the temperature at which the order spreads across the finite sample that was simulated, or across one of its layers. Whether and where the real crystal orders would depend on its anisotropy and on quantum fluctuations, which are left out.", "The magnons are from linear spin-wave theory without anisotropy, and the stiffness D of ħω = Dq² is 283 meV Å², the geometric mean of three principal values that run from 28 to 900. That is an exchange stiffness A of 1.6 pJ/m. But the long waves depend too much on distant couplings for that to be given as a value. The higher magnons would be broadened by the electrons' spin flips. The model holds these small moments at a fixed size, so its magnons may be far off.", "The response is on a k-mesh of 675 points, with a smearing of 0.1 eV.", "Moments this small change their size as they turn, which the model leaves out, so the temperatures may be wrong by a factor of two or more.", "A metal's distant couplings converge slowly. In our test on 142 metals of up to 16 atoms, by the force theorem, a k-mesh 1.5 times as fine, with the couplings faded out by 36 Å, changed the mean-field temperature by a median 1%. It changed those stiffnesses and magnon speeds that we would give as values by a median 3%, and one in ten by over 14%, and it reversed the order's stability against small turns in 9 of the metals.", "The remaining notes are on the crystal's structure and ground state.", "Another structure of this formula, one from the Materials Project in space group Ccce, lies 27 meV per atom below the crystal.", "The magnetic order is undecided, since the lowest states are too close to rank with confidence.", "The ground state leaves out spin–orbit coupling, which is strong on Rh, and can change or remove the moments, and with them the order and any gap."]}, "run_times": {"this_property": ["r²SCAN single point (12 atoms, 100 k-points, spin-polarised, light settings): 21 s on 4 vCPUs (Intel Xeon).", "r²SCAN single point with exchange couplings (12 atoms, 675 k-points, spin-polarised): 3.7 min on 8 vCPUs (Intel Xeon).", "UppASD, classical Heisenberg Monte Carlo temperature scan with the model's ground state and spin waves (2 spins and 748 couplings per cell, supercells of some thousands of spins): 6.2 min on 2 vCPUs (AMD EPYC).", "Together these used 44 vCPU-minutes."]}}